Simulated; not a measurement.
{"material": "amorphous Al₆₉B₂₃Si₈ oxide", "family": "silicate glasses and oxynitrides", "design": {"base": "Al", "second": "B", "second_percent": 23, "third": "Si", "third_percent": 8, "fourth": null, "fourth_percent": 0, "nitrogen": 0}, "nominal_atomic_percent": {"Al": 27.17, "B": 9.06, "O": 60.63, "Si": 3.15}, "method": "One cell of this glass, which learned potentials quenched from the melt and DFT then relaxed. One cell's values scatter about the glass's. Springs kept the hot anions from pairing. So fast a quench leaves more disorder than a real glass has, and the composition may really crystallise or unmix. VASP then calculated the cells in r²SCAN+rVV10 at one k-point, without spin. A cell counts as relaxed if no force is over 0.15 eV/Å. A learned potential proposes how the ions follow a strain or a field, and directions in which it slides are pinned. That can leave one cell's modulus a fifth too high. The moduli are Voigt's averages, an upper bound. Neighbours are counted within 1.32 times the cation's usual distance to its three nearest anions, and their means are over the cations. The mean bond length averages each kind of bond's median. The formation energy is from the elements' crystals and molecules, whose runs had their own cutoff and k-meshes, with no correction. The electrons' responses are plain r²SCAN's. The spectrum is of independent electrons on a finer mesh, with the empty bands raised by HSE06's shift. Tauc's line is fitted where α is 30,000 to 200,000 per cm, and no gap is given where it ends well below the cells' lowest transitions. The index is at 633 nm, from ε∞ in a finite field, with that spectrum's dispersion.", "check_against_measurements": {"summary": "Against measurements on dense films and bulk glasses of oxides and oxynitrides, this method's mean error, and its root-mean-square error in a change, were: density 1% low and 5% (45 cases); Young's modulus 18% low and 21% (29 cases); index 1% high and 3% (34 cases); dielectric constant κ 3% low and 37% (76 cases); Tauc gap 13% low and 23% (31 cases, and 1 with no value). Over amorphous materials of all sorts, they were 1% high and 2% for 50 bond lengths, and 1% high and 13% for 53 coordination numbers. No formation energy or thermal conductivity was compared.", "properties": {"density": {"bar": "met", "least_change_taken_as_resolved": "12%"}, "Young's modulus": {"bar": "missed, with an error in a change of 21% (23% among films), against a bar of 11% and 64% for predicting no change", "least_change_taken_as_resolved": "26%"}, "refractive index": {"bar": "missed, with an error in a change of 4.1% among films, against a bar of 3.5% and 19% for predicting no change", "least_change_taken_as_resolved": "7%"}, "dielectric constant κ": {"bar": "missed, with an error in a change of 37% (45% among films), against a bar of 15% and 90% for predicting no change", "least_change_taken_as_resolved": "57%"}, "Tauc gap": {"bar": "missed, with an error in a change of 23%, against a bar of 9% and 39% for predicting no change", "least_change_taken_as_resolved": "26%"}, "mean bond length": {"bar": "missed, with an error in a change of 2.7% among films, against a bar of 2% and 22% for predicting no change", "least_change_taken_as_resolved": "4%"}, "mean coordination number": {"bar": "missed, with an error in a change of 13% (15% among films), against a bar of 10% and 69% for predicting no change", "least_change_taken_as_resolved": "17%"}}}, "atoms_in_the_cell": {"Al": 27, "B": 9, "O": 60, "Si": 3}, "density_g_per_cm3": 2.983, "youngs_modulus_gpa": 152.7, "mean_coordination": 4.282, "mean_bond_length_angstrom": 1.734, "formation_energy_ev_per_atom": -3.029, "bulk_modulus_gpa": 112.02, "shear_modulus_gpa": 59.985, "failures": [], "structure_from_the_learned_potential": {"cubic_cell_side_angstrom": 10.135, "positions_angstrom": {"Al": [[0.021, 9.624, 6.369], [6.162, 4.143, 3.578], [0.634, 9.968, 1.441], [6.894, 8.914, 0.351], [8.652, 1.619, 1.3], [9.797, 8.485, 9.417], [3.153, 1.524, 0.333], [0.386, 3.877, 5.521], [9.326, 1.07, 8.768], [1.311, 2.801, 2.7], [3.126, 0.096, 2.861], [8.038, 2.018, 6.334], [5.843, 1.203, 1.83], [3.393, 7.009, 3.231], [5.112, 9.781, 7.717], [5.436, 0.802, 4.834], [2.259, 1.373, 5.338], [6.795, 6.264, 6.186], [6.32, 1.368, 9.136], [1.01, 8.552, 4.237], [8.607, 0.136, 3.875], [1.031, 6.442, 1.462], [3.689, 4.394, 1.611], [4.929, 2.75, 6.661], [8.535, 6.196, 9.105], [9.812, 6.478, 6.633], [6.975, 3.878, 1.002]], "B": [[7.575, 6.338, 2.508], [4.595, 5.536, 5.535], [1.951, 5.183, 7.737], [3.307, 4.402, 4.438], [9.768, 4.513, 1.15], [8.709, 2.924, 3.71], [6.619, 8.91, 5.271], [5.795, 7.842, 2.273], [9.837, 6.151, 3.77]], "O": [[10.019, 9.469, 3.137], [3.908, 8.592, 7.967], [6.329, 9.679, 8.995], [7.817, 3.811, 4.078], [8.953, 0.543, 5.589], [9.761, 5.612, 0.299], [5.935, 5.31, 4.97], [0.127, 2.502, 8.86], [2.451, 0.13, 1.24], [2.038, 3.907, 4.292], [0.306, 1.627, 1.679], [7.263, 0.168, 1.485], [0.009, 7.997, 5.677], [5.53, 3.983, 7.872], [4.903, 1.294, 0.352], [4.035, 4.18, 5.782], [9.708, 5.588, 4.976], [7.345, 2.271, 0.128], [10.055, 9.738, 8.067], [2.153, 1.374, 3.587], [9.994, 7.075, 8.33], [8.757, 3.649, 1.367], [3.973, 1.521, 5.603], [3.448, 5.95, 4.69], [4.796, 0.586, 3.154], [5.397, 8.383, 1.12], [5.037, 7.483, 3.303], [7.803, 1.377, 7.957], [6.157, 2.863, 2.308], [6.936, 9.777, 4.246], [8.138, 7.822, 9.831], [2.871, 6.068, 1.763], [5.089, 1.408, 7.852], [2.63, 8.617, 3.459], [7.194, 7.628, 2.399], [9.397, 0.112, 0.165], [8.099, 5.98, 7.287], [6.709, 5.309, 2.231], [2.272, 4.089, 8.468], [0.707, 8.15, 0.759], [2.749, 2.925, 1.399], [4.943, 6.497, 6.586], [0.949, 5.149, 6.817], [8.875, 6.107, 2.814], [5.575, 9.489, 6.0], [4.262, 4.18, 3.329], [1.516, 9.911, 5.518], [2.622, 6.355, 7.895], [6.37, 2.148, 5.604], [9.117, 3.299, 6.381], [0.842, 6.853, 3.339], [7.255, 7.793, 5.54], [7.195, 5.053, 9.669], [0.782, 4.521, 1.885], [5.029, 6.416, 9.058], [2.55, 1.545, 8.852], [1.498, 2.449, 6.527], [10.056, 3.007, 3.954], [8.304, 1.689, 3.129], [5.018, 4.274, 0.405]], "Si": [[4.061, 7.028, 7.922], [5.622, 4.914, 9.162], [1.571, 2.615, 8.187]]}}, "structure_relaxed_by_dft": {"cubic_cell_side_angstrom": 10.134, "positions_angstrom": {"Al": [[0.016, 9.619, 6.368], [6.16, 4.144, 3.575], [0.634, 9.969, 1.441], [6.895, 8.914, 0.338], [8.655, 1.619, 1.301], [9.805, 8.482, 9.415], [3.154, 1.518, 0.333], [0.395, 3.876, 5.516], [9.306, 1.067, 8.771], [1.318, 2.8, 2.702], [3.123, 0.097, 2.861], [8.037, 2.021, 6.331], [5.843, 1.202, 1.832], [3.389, 7.016, 3.23], [5.092, 9.797, 7.716], [5.437, 0.809, 4.828], [2.261, 1.37, 5.341], [6.793, 6.26, 6.187], [6.313, 1.374, 9.132], [1.009, 8.545, 4.237], [8.6, 0.129, 3.869], [1.038, 6.449, 1.454], [3.695, 4.392, 1.61], [4.936, 2.76, 6.655], [8.547, 6.192, 9.108], [9.813, 6.47, 6.632], [6.976, 3.874, 1.0]], "B": [[7.577, 6.336, 2.509], [4.589, 5.542, 5.534], [1.952, 5.182, 7.744], [3.303, 4.404, 4.443], [9.774, 4.505, 1.157], [8.71, 2.924, 3.707], [6.614, 8.91, 5.271], [5.797, 7.843, 2.276], [9.84, 6.145, 3.768]], "O": [[10.019, 9.469, 3.138], [3.892, 8.603, 7.963], [6.317, 9.681, 8.987], [7.816, 3.814, 4.071], [8.945, 0.539, 5.587], [9.766, 5.612, 0.309], [5.934, 5.307, 4.968], [0.12, 2.492, 8.865], [2.45, 0.129, 1.241], [2.035, 3.9, 4.297], [0.31, 1.63, 1.678], [7.256, 0.163, 1.48], [0.006, 7.99, 5.675], [5.542, 3.996, 7.862], [4.904, 1.3, 0.352], [4.03, 4.18, 5.79], [9.711, 5.581, 4.977], [7.349, 2.269, 0.123], [10.037, 9.734, 8.065], [2.152, 1.374, 3.588], [10.006, 7.067, 8.332], [8.756, 3.645, 1.373], [3.974, 1.53, 5.595], [3.44, 5.956, 4.686], [4.793, 0.58, 3.151], [5.405, 8.367, 1.109], [5.031, 7.497, 3.311], [7.792, 1.377, 7.949], [6.155, 2.861, 2.306], [6.93, 9.783, 4.245], [8.14, 7.822, 9.825], [2.877, 6.066, 1.762], [5.083, 1.425, 7.851], [2.626, 8.623, 3.46], [7.198, 7.629, 2.416], [9.395, 0.112, 0.17], [8.098, 5.986, 7.292], [6.706, 5.309, 2.224], [2.256, 4.081, 8.483], [0.71, 8.154, 0.763], [2.759, 2.918, 1.401], [4.939, 6.502, 6.588], [0.962, 5.151, 6.809], [8.876, 6.1, 2.817], [5.571, 9.501, 6.004], [4.262, 4.182, 3.326], [1.513, 9.908, 5.519], [2.632, 6.346, 7.918], [6.373, 2.156, 5.598], [9.123, 3.297, 6.379], [0.846, 6.852, 3.331], [7.245, 7.788, 5.538], [7.206, 5.051, 9.674], [0.791, 4.508, 1.89], [5.05, 6.43, 9.055], [2.538, 1.525, 8.855], [1.501, 2.448, 6.529], [10.058, 3.005, 3.951], [8.306, 1.685, 3.126], [5.021, 4.277, 0.399]], "Si": [[4.063, 7.038, 7.926], [5.634, 4.922, 9.159], [1.566, 2.603, 8.19]]}}, "run_times": ["melt and quench on the learned potential PET-MAD-S 1.6 (with VASP's single points, to correct its pressure), 6 runs (99 to 102 atoms): 2,463 to 5,593 s each on 4 vCPUs (AMD EPYC, Intel Xeon).", "r²SCAN+rVV10 relaxation in VASP, 6 runs (99 to 102 atoms): 237 to 796 s each on 16 vCPUs (AMD EPYC).", "r²SCAN response to a field in VASP, 4 runs (99 atoms): 304 to 1,017 s each on 16 vCPUs (AMD EPYC, Intel Xeon).", "r²SCAN+rVV10 force constants in VASP, 4 runs (99 atoms): 313 to 527 s each on 16 vCPUs (Intel Xeon).", "r²SCAN+rVV10 elastic constants in VASP, 6 runs (99 to 102 atoms): 654 to 936 s each on 16 vCPUs (AMD EPYC, Intel Xeon).", "HSE06 levels in VASP, 4 runs (99 atoms): 71 to 136 s each on 16 vCPUs (AMD EPYC, Intel Xeon).", "r²SCAN optical spectrum in VASP, 4 runs (99 atoms): 184 to 662 s each on 16 vCPUs (AMD EPYC, Intel Xeon)."]}